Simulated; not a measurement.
{"formula": "BaDy2S4", "space_group": "Pnma", "property": "lattice thermal conductivity", "of": {"temperature_K": 600}, "method": {"name": "the phonons' Boltzmann equation with three-phonon, four-phonon and isotope scattering, and wave-like tunnelling between branches, on forces from r²SCAN+rVV10", "program": "Our DFT code, phono3py 4.13 and FourPhonon 1.3, with our own scripts for the force constants", "known_error": "In our test of r²SCAN near 300 K on 44 crystals that are bonded in three dimensions, it lay typically 13% above single crystals' measured values and 50% above polycrystals', and one in ten was off by a factor of 2."}, "notes": ["The crystal is taken as perfectly ordered, and any mixing of its elements on one kind of site, as in a solid solution, would usually lower the conductivity, and greatly if their masses differ widely.", "The conductivity is a mean over directions, for the perfect lattice as it is at 0 K, whether or not that survives to this temperature.", "The force constants were fitted to the forces in 50 randomly displaced supercells, with Born charges found by perturbation theory in our DFT code with r²SCAN.", "The strongest bonds set the cubic forces' share, which says little of a loosely held atom.", "The carriers' medians are weighted by the heat that each mode carries, and that of the free path needn't be the product of the other two. These medians follow whichever modes still carry the heat, so more scattering can raise them.", "Branches are counted from the lowest at each wavevector.", "The phonons' mesh has 195 wavevectors, and a listed mode's share of the heat is that of all its equivalent wavevectors together. The modes nearest Γ also stand for the longer waves that the mesh misses, so their shares, and those of the lowest frequencies, depend on the mesh.", "Tunnelling between branches is in the conductivity, and is left out of the shares of the heat and of the medians.", "The 4f levels of Dy, which scatter phonons and hold heat in a real crystal, are left out.", "An element's sites are numbered in the order in which the structure lists them.", "Wavevectors q are in the reciprocal axes of the conventional cell.", "Our tests of these vibrations against measurement had no crystal with a partly filled 4f shell in the core.", "The remaining notes are on the crystal's structure and ground state.", "Dy is calculated as trivalent, with its 4f electrons held in the core, so their moment and levels are left out. Its PAW file is pslibrary's, regenerated with an added f projector that was set by agreement with VASP.", "The gap in r²SCAN+rVV10 is usually too narrow, but the 4f levels that are left out, above all Pr's and Tb's, can really lie inside a wide gap, and make the real one narrower still."], "values": {"conductivity_W_per_m_K": 1.8, "conductivity_by_axis_W_per_m_K": {"a": 1.4, "b": 2.7, "c": 1.5}, "isotopically_pure_conductivity_W_per_m_K": 1.8, "conductivity_in_100_nm_grains_W_per_m_K": 1.4, "conductivity_by_axis_within_one_100_nm_grain_W_per_m_K": {"a": 1.0, "b": 2.1, "c": 1.1}, "frequency_below_which_heat_is_carried_in_100_nm_grains_cm-1": {"50%": 51, "90%": 109}, "percent_of_heat_by_the_lowest_three_branches_in_100_nm_grains": 41, "lattice_thermal_diffusivity_mm2_per_s": 1.1, "isochoric_heat_capacity_MJ_per_m3_K": 1.6, "heat_carriers": {"median_free_path_nm": 21, "median_speed_km_per_s": 2.3, "median_lifetime_ps": 8.8, "percent_of_heat_capacity_that_carries_half_the_heat": 0.82}, "frequency_below_which_heat_is_carried_cm-1": {"50%": 42, "90%": 104}, "percent_of_heat_by_frequency_cm-1": {"0 to 40": 46, "40 to 60": 22, "60 to 80": 11, "80 to 100": 9, "100 to 120": 6, "120 to 140": 2, "over 140": 3}, "percent_of_heat_by_branch": {"1": 18, "2": 18, "3": 15, "4": 5, "5": 8, "6": 3, "7 to 84": 33}, "modes_that_carry_the_most_heat": [{"branch": 3, "at": "q = (0, 1/13, 0)", "equivalent_wavevectors": 2, "frequency_cm-1": 30, "speed_km_per_s": 4.7, "lifetime_ps": 41, "percent_of_heat": 5.9}, {"branch": 3, "at": "q = (1/5, 1/13, 0)", "equivalent_wavevectors": 4, "frequency_cm-1": 38, "speed_km_per_s": 4.4, "lifetime_ps": 14, "percent_of_heat": 3.0}, {"branch": 2, "at": "q = (0, 1/13, 1/3)", "equivalent_wavevectors": 4, "frequency_cm-1": 25, "speed_km_per_s": 2.3, "lifetime_ps": 39, "percent_of_heat": 2.7}, {"branch": 2, "at": "q = (1/5, 1/13, 1/3)", "equivalent_wavevectors": 8, "frequency_cm-1": 28, "speed_km_per_s": 2.4, "lifetime_ps": 21, "percent_of_heat": 2.6}, {"branch": 5, "at": "q = (0, 1/13, 1/3)", "equivalent_wavevectors": 4, "frequency_cm-1": 47, "speed_km_per_s": 4.4, "lifetime_ps": 11, "percent_of_heat": 2.6}, {"branch": 5, "at": "q = (1/5, 0, 1/3)", "equivalent_wavevectors": 4, "frequency_cm-1": 42, "speed_km_per_s": 3.6, "lifetime_ps": 14, "percent_of_heat": 2.4}, {"branch": 3, "at": "q = (1/5, 0, 0)", "equivalent_wavevectors": 2, "frequency_cm-1": 23, "speed_km_per_s": 4.1, "lifetime_ps": 24, "percent_of_heat": 2.1}, {"branch": 1, "at": "q = (1/5, 1/13, 0)", "equivalent_wavevectors": 4, "frequency_cm-1": 21, "speed_km_per_s": 2.4, "lifetime_ps": 30, "percent_of_heat": 2.0}], "heat_capacity_weighted_anharmonic_linewidth_percent_of_frequency": 3.8, "cubic_forces_at_classical_thermal_displacements_percent_of_harmonic": 25, "four_phonon_percent_of_heat_carrying_phonons_scattering": 8, "tunnelling_percent_of_conductivity": 12}, "structure": {"cell": {"a": 12.199, "b": 4.023, "c": 14.468}, "sites": [["Ba", "4c", 0.2427, 0.25, 0.1618], ["Dy", "4c", 0.0683, 0.25, 0.3919], ["Dy", "4c", 0.0784, 0.25, 0.8983], ["S", "4c", 0.0813, 0.25, 0.5776], ["S", "4c", 0.2922, 0.25, 0.8362], ["S", "4c", 0.3748, 0.25, 0.5231], ["S", "4c", 0.4783, 0.25, 0.2828]], "relaxed_in": "r²SCAN+rVV10", "starting_structure": "a calculated one from the Materials Project"}, "ground_state": {"method": "r²SCAN+rVV10", "program": "our DFT code", "energy_above_hull_meV_per_atom": 0, "magnetic_order_without_4f_moments": "none"}, "notes_on_the_results": {"notes": ["The conductivity would be 8% higher without four-phonon scattering, and 1% lower in the relaxation-time approximation.", "Our own correction for the longest sound waves, which phono3py's mesh samples poorly, gives 14% of the conductivity.", "The grains' walls are taken to scatter every phonon. The conductivity in grains includes 0.22 W/(m K) of tunnelling, which was calculated again with the walls' scattering added to the modes' widths. The values by axis within one grain include tunnelling.", "Tunnelling isn't calculated again for the mean values without four-phonon scattering and with one isotope of each element, but is held at 0.22 W/(m K).", "By the fitted force constants, the lowest optical mode at Γ is 43 cm⁻¹, moving the atoms mostly along a, with 63% of its kinetic energy on Dy (40% on Dy1 and 22% on Dy2), 20% on Ba and 17% on S; and the lowest mode of the waves that double the cell, at q = (0, 0, 1/2), is 25 cm⁻¹, moving the atoms mostly along a, with 56% of its kinetic energy on Dy (31% on Dy1 and 25% on Dy2), 23% on Ba and 20% on S. Under 40 cm⁻¹ the fit can be off by tens of cm⁻¹, and can hide a weak instability. A mode can be low because its atoms are heavy, so these shares needn't show which atom is held most loosely.", "A separate calculation of its harmonic spectrum, by frozen waves, found no imaginary mode at its own wavevectors."]}, "run_times": {"this_property": ["Drawing of randomly displaced supercells: 2 s on 4 vCPUs (AMD EPYC).", "Our DFT code, r²SCAN+rVV10 single point, 54 runs: from 17 s (84 atoms, 4 k-points) to 1.8 min (140 atoms, 2×2×2 k-mesh) on 16 vCPUs (AMD EPYC), summing to 33 min.", "Our DFT code, r²SCAN DFPT permittivity and Born charges with their ground state (28 atoms, 24 k-points, 160-point k-mesh for the field's response in a reduced basis): 12 min on 16 vCPUs (AMD EPYC).", "phono3py and FourPhonon, phonon Boltzmann transport with three-phonon scattering and randomly sampled four-phonon processes, after a fit of force constants to given forces (28 atoms, 195 three-phonon q-points): 8.1 min on 16 vCPUs (AMD EPYC).", "Together these used 14 vCPU-hours."]}}